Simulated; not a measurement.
{"formula": "Cs2PtC2", "space_group": "P-3m1", "property": "orbital make-up of the electronic states", "method": {"name": "r²SCAN, with Löwdin's projections of the states", "program": "our DFT code", "known_error": "In our tests on 61 crystals, our DFT code and VASP agreed within 0.05 eV on a centre and 1 point on a share nine times in ten, but another choice of orbitals often changes a share by 10 to 60% of itself, and typically moves a centre by 0.1 eV, or by 0.3 for an early metal's d and 0.7 for a metal's p."}, "notes": ["Our DFT code projects the states on free atoms' orbitals, made orthogonal by Löwdin's method, and our own script averages over energy, so counts and shares are approximate.", "A shell's centre is the mean energy of the middle 80% of its filled states, over all its element's atoms, and its marks are the means around their 10% and 90% points. Its count includes its share of the bonds, so a formally empty shell has one too.", "Energies are from the valence-band top, and states are counted down to −12 eV, or −17 for Cs 5p and C 2p. A shell may have gaps between its marks, so its centre is a mean and needn't be a level. Weight in a distant band can pull a mark far out, and the centre too.", "The shares of the highest filled and the lowest empty state are means over any states that are degenerate with them. Those within 0.3 eV can differ, since a flatter band nearby can outweigh that state.", "The empty d shell of Cs isn't projected on, so the other atoms' shares take in part of that weight.", "These states are calculated without spin–orbit coupling, which would split Cs 5p and Pt 5d.", "The remaining notes are on the crystal's structure and ground state.", "In an intermetallic compound, boride, carbide or silicide of a transition metal, the gap in r²SCAN can be too wide as well as too narrow.", "With spin–orbit coupling a gap in r²SCAN is usually too narrow, so it needn't be nearer the real one than the gap without."], "caution": "Some of these results are doubtful; see the notes after them.", "structure": {"cell": {"a": 5.69, "c": 5.216}, "sites": [["Cs", "2d", "1/3", "2/3", 0.2757], ["Pt", "1a", 0, 0, 0], ["C", "2c", 0, 0, 0.3786]], "relaxed_in": "r²SCAN", "starting_structure": "a measured one from the Crystallography Open Database"}, "values": {"filled_shells": {"Cs 5p": {"electrons_per_atom": 6.0, "centre_eV": -9.48, "lower_mark_eV": -9.9, "upper_mark_eV": -9.0}, "Pt 5d": {"electrons_per_atom": 9.1, "centre_eV": -2.03, "lower_mark_eV": -4.9, "upper_mark_eV": -1.0}, "C 2p": {"electrons_per_atom": 3.3, "centre_eV": -3.82, "lower_mark_eV": -9.7, "upper_mark_eV": -1.0}}, "shares_within_0.3_eV_of_the_valence_band_top_percent": {"Pt 5d": 56, "C 2p": 40, "the rest": 4}, "shares_within_0.3_eV_of_the_conduction_band_bottom_percent": {"C 2p": 38, "Pt 5d": 2, "the rest": 60}, "shares_of_the_highest_filled_state_percent": {"Pt 5d": 58, "C 2p": 39, "the rest": 3}, "shares_of_the_lowest_empty_state_percent": {"C 2p": 41, "the rest": 59}}, "ground_state": {"method": "r²SCAN", "program": "our DFT code", "energy_above_hull_meV_per_atom": 0, "magnetic_order": "none"}, "notes_on_the_results": {"notes": ["The highest energy at which Cs 5p holds most of the states is −9.05 eV, and the next band begins 0.35 eV above that.", "The rest of the states lies in shells that aren't named, such as most elements' outer s, or in no orbital, as between the atoms. At the conduction-band bottom it is so large that the named shells are a poor description. Most metals' empty p shells aren't projected on, so their neighbours' counts and shares take in part of that weight."]}, "run_times": {"this_property": ["Our DFT code, r²SCAN single point with density of states (5 atoms, 5×5×5 k-mesh, 11×11×11 k-mesh for the density of states): 10 s on 4 vCPUs (AMD EPYC)."]}}